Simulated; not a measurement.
{"formula": "MnCr2S4", "space_group": "Fd-3m", "property": "relaxed structure and ground state", "method": {"name": "optB86b-vdW", "program": "VASP 6.6.1", "in_general": "The crystal is relaxed with density functional theory in VASP, a plane-wave PAW code, using optB86b-vdW, a nonlocal van der Waals functional, with spin. DFT starts from a learned potential's guess (PET-MAD or PET-OMat) where that lies near the starting structure, and from the starting structure too where the guess goes far. A few collinear magnetic orders are tried wherever a moment survives, and the relaxation keeps the starting symmetry unless such an order lowers it. All this is at 0 K, for perfectly ordered crystals, without zero-point energy, spin–orbit coupling or a Hubbard U. VASP gives the energies, forces and stresses, and our own optimiser moves the atoms and the cell, with the stress corrected for the finite cutoff.", "caveats": ["This functional's exchange is a GGA's, which makes a magnetic insulator's gap far too narrow, or closes it. In our test rev-vdW-DF2 gave NiCl₂ 1.0 eV, where HSE06 gave 4.2."]}, "notes": ["This functional's exchange is a GGA's, which makes a magnetic insulator's gap far too narrow, or closes it. In our test rev-vdW-DF2 gave NiCl₂ 1.0 eV, where HSE06 gave 4.2."], "caution": "Some of these results are doubtful; see the notes after them.", "structure": {"origin_choice": 2, "cell": {"a": 9.978}, "sites": [["Mn", "8a", 0.125, 0.125, 0.125], ["Cr", "16d", 0.5, 0.5, 0.5], ["S", "32e", 0.2608, 0.2608, 0.2608]], "relaxed_in": "optB86b-vdW", "starting_structure": "a measured one from the Crystallography Open Database", "before_relaxation": {"space_group": "Fd-3m", "origin_choice": 2, "cell": {"a": 10.11}, "sites": [["Mn", "8a", 0.125, 0.125, 0.125], ["Cr", "16d", 0.5, 0.5, 0.5], ["S", "32e", 0.2613, 0.2613, 0.2613]]}}, "values": {"volume_Å3_per_atom": 17.74, "density_g_per_cm3": 3.84, "formation_energy_eV_per_atom": -0.758, "band_gap_eV": 0.22, "least_direct_gap_eV": 0.22, "magnetic_order": "ferrimagnetic", "net_spin_moment_μB_per_formula_unit": 1.0, "largest_atomic_spin_moment_μB": 3.81}, "measured": ["Measured at an unlisted temperature: a = 10.110 Å (Raccah et al., Journal of Applied Physics, 1966; COD 9012044). The relaxed volume is 3.9% smaller. In the measured cell, the relaxed fractional coordinates put every atom within 0.01 Å of its measured place."], "notes_on_the_results": {"notes": ["Relaxed MnCr₂S₄: space group Fd-3m, 14 atoms in the primitive cell, 17.74 Å³ per atom, 3.84 g/cm³", "Neighbours: Mn has 4 S at 2.35 Å [MnS₄ tetrahedron]. Cr has 6 S at 2.39 Å [CrS₆ octahedron, angles 85 to 95°]. S has 1 Mn at 2.35 Å and 3 Cr at 2.39 Å. The shortest Cr–Cr distance is 3.53 Å.", "Formation energy: −0.758 eV per atom, from antiferromagnetic γ-Mn (space group I4/mmm, not its usual form), antiferromagnetic bcc Cr (space group Im-3m) and orthorhombic S₈ (space group Fddd).", "Magnetism: undecided, since the lowest states are too close to rank with confidence. One has a net moment of 6.0 μB per formula unit, and the results here are for another, which is ferrimagnetic, with a net moment of 1.00 μB per formula unit (μ₀M = 0.094 T). Spins are parallel out to 3.53 Å, and opposed in all of the Cr–Mn pairs at 4.14 Å and in none of the Mn–Mn pairs at 4.32 Å. The moments within atomic spheres, whose radii are about 0.4 of each atom's shortest bond and so grow with it, are Mn −3.81, Cr 2.52, S −0.07 μB.", "This is the lowest state found from nine collinear starts. On the structure relaxed from parallel spins, rougher runs with fewer k-points give the states these energies in meV per Mn or Cr atom, by the share of pairs that are opposed: this order (none of Cr–Cr at 3.56 Å, all of Cr–Mn at 4.17 Å and none of Mn–Mn at 4.36 Å), −31; none of Cr–Cr at 3.56 Å, half of Cr–Mn at 4.17 Å and all of Mn–Mn at 4.36 Å, −30; 2/3 of Cr–Cr at 3.56 Å, half of Cr–Mn at 4.17 Å and half of Mn–Mn at 4.36 Å, −19.8; parallel, 0. With each relaxed and with the full k-points, this state lies 40 meV per Mn or Cr atom below parallel spins. The list leaves out further states, from −19.6 up.", "By our own fit to the orders' energies, the couplings compete. So a non-collinear order, which this search leaves out, may be lower.", "Band gap (optB86b-vdW): 0.22 eV, direct, at Γ. Both edges belong to the minority spin."], "on_the_method": {"caveats": ["By our own fit to the orders' energies, the couplings compete. So a non-collinear order, which this search leaves out, may be lower."]}}, "run_times": {"this_calculation": ["VASP, optB86b-vdW single point, 12 runs (14 atoms, spin-polarised): from 63 s (3×3×3 k-mesh, light settings) to 3.6 min (4×4×4 k-mesh, light settings) on 16 vCPUs, summing to 24 min.", "VASP, optB86b-vdW single point (28 atoms, 32 k-points, spin-polarised, light settings): 4.8 min on 32 vCPUs (AMD EPYC).", "The learned potential PET-OMat, finite-difference Hessian to precondition DFT's relaxation, 2 runs (14 atoms): 8 to 10 s each on 4 vCPUs (Intel Xeon).", "VASP, optB86b-vdW relaxation, 2 runs (14 atoms, 4×4×4 k-mesh, spin-polarised): 5.0 min (3 steps) and 7.0 min (4 steps) on 16 vCPUs (AMD EPYC).", "VASP, optB86b-vdW single point with band energies (14 atoms, 5×5×5 k-mesh, bands at 35 k-points, spin-polarised): 4.9 min on 16 vCPUs (Intel Xeon).", "Together these used 13 vCPU-hours."]}}